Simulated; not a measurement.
{"formula": "Zr6PtC4", "space_group": "Cmcm", "property": "electric field gradients and quadrupole couplings", "method": {"name": "r²SCAN", "program": "dft", "known_error": "These runs use's own PAW data, which differ from the ground state's."}, "notes": ["The gradients are for atoms at rest. Vzz is the tensor's principal value of largest size. A coupling is the size of eQVzz/h, for the isotope's tabulated quadrupole moment Q (Stone, IAEA, INDC(NDS)-0833, 2021). A site's number counts its element's sites in the structure's order.", "Spin–orbit coupling is left out, which can move the gradients at and beside Pt. In our tests it moved some heavy elements' by next to nothing, and Bi's in Bi₂Se₃ by over half.", "We haven't compared a gradient at Pt with measurement, so the known error doesn't cover it."], "structure": {"cell": {"a": 3.375, "b": 11.206, "c": 17.711}, "sites": [["Zr", "4a", 0, 0, 0], ["Zr", "4c", 0, 0.1545, 0.25], ["Zr", "8f", 0, 0.2763, 0.5779], ["Zr", "8f", 0, 0.4587, 0.151], ["Pt", "4c", 0, 0.8357, 0.25], ["C", "8f", 0, 0.0896, 0.1218], ["C", "8f", 0, 0.3609, 0.0396]], "relaxed_in": "r²SCAN", "starting_structure": "a calculated one from the Alexandria database"}, "values": {"sites": {"Zr1": {"Vzz_1e21_V_per_m2": -2.91, "asymmetry": 0.38, "isotope": "91Zr", "quadrupole_coupling_size_MHz": 12.4, "highest_NQR_line_MHz": 3.61}, "Zr2": {"Vzz_1e21_V_per_m2": -10.6, "asymmetry": 0.17, "isotope": "91Zr", "quadrupole_coupling_size_MHz": 45.1, "highest_NQR_line_MHz": 13.5}, "Zr3": {"Vzz_1e21_V_per_m2": 5.03, "asymmetry": 0.06, "isotope": "91Zr", "quadrupole_coupling_size_MHz": 21.4, "highest_NQR_line_MHz": 6.42}, "Zr4": {"Vzz_1e21_V_per_m2": 2.75, "asymmetry": 0.09, "isotope": "91Zr", "quadrupole_coupling_size_MHz": 11.7, "highest_NQR_line_MHz": 3.51}, "Pt": {"Vzz_1e21_V_per_m2": -34.2, "asymmetry": 0.65, "Vzz_axis": "along c"}, "C1": {"Vzz_1e21_V_per_m2": 0.37, "asymmetry": 0.04}, "C2": {"Vzz_1e21_V_per_m2": -0.67, "asymmetry": 0.36}}}, "ground_state": {"method": "r²SCAN", "program": "dft", "energy_above_hull_meV_per_atom": 0, "magnetic_order": "none"}, "notes_on_the_results": {"notes": ["By Löwdin's projections in the DFT code, Pt's d orbitals hold 8.87 electrons, and dxy + dx²−y² − (dxz + dyz)/2 − dz² is −0.03, with z along the axis of Vzz. These counts move charge from anions to cations, so they compare only between sites with like neighbours, and to about 0.03 electron. A positive imbalance makes Vzz more positive, but uneven p orbitals, which aren't counted, often outweigh it.", "The gradient at Pt is what is left of large parts that cancel.", "At Zr1, Zr2, Zr3, Zr4, C1 and C2, a coarser mesh of k-points may change the gradient by up to a quarter, or by 0.04 × 10²¹ V/m² where it is small."]}, "run_times": {"this_property": ["r²SCAN single point with electric field gradients (22 atoms, 588 k-points): 2.0 min on 4 vCPUs (Intel Xeon).", "r²SCAN single point with electric field gradients on a coarser k-mesh as a check (22 atoms, 300 k-points): 80 s on 4 vCPUs (Intel Xeon).", "r²SCAN single point (22 atoms, 300 k-points): 18 s on 16 vCPUs (AMD EPYC).", "Together these used 18 vCPU-minutes."]}}